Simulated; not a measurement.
{"formula": "LiTcO4", "space_group": "P-1", "property": "electric field gradients and quadrupole couplings", "method": {"name": "r²SCAN", "program": "dft", "known_error": "In our tests on 74 crystals, 83 quadrupole couplings of various elements lay typically 10% from the measured ones, and within 25% four times in five, though small ones can be far off."}, "notes": ["The gradients are for atoms at rest. Vzz is the tensor's principal value of largest size. A coupling is the size of eQVzz/h, for the isotope's tabulated quadrupole moment Q (Stone, IAEA, INDC(NDS)-0833, 2021). A site's number counts its element's sites in the structure's order.", "The remaining notes are on the crystal's structure and ground state.", "The gap in r²SCAN is typically 20 to 30% too narrow, by our tests."], "caution": "Some of these results are doubtful; see the notes after them.", "values": {"sites": {"Li1": {"Vzz_1e21_V_per_m2": -0.039, "asymmetry": 0.95, "Vzz_axis": "at 16° to its shortest bond (to O)", "isotope": "7Li", "quadrupole_coupling_size_MHz": 0.038, "highest_NQR_line_MHz": 0.022}, "Li2": {"Vzz_1e21_V_per_m2": 0.012, "asymmetry": 0.99, "isotope": "7Li", "quadrupole_coupling_size_MHz": 0.012, "highest_NQR_line_MHz": 0.007}, "Li3": {"Vzz_1e21_V_per_m2": 0.073, "asymmetry": 0.63, "Vzz_axis": "at 82° to its shortest bond (to O)", "isotope": "7Li", "quadrupole_coupling_size_MHz": 0.071, "highest_NQR_line_MHz": 0.038}, "Tc1": {"Vzz_1e21_V_per_m2": -1.62, "asymmetry": 0.94, "isotope": "99Tc", "quadrupole_coupling_size_MHz": 5.05, "highest_NQR_line_MHz": 0.778}, "Tc2": {"Vzz_1e21_V_per_m2": 2.51, "asymmetry": 0.42, "isotope": "99Tc", "quadrupole_coupling_size_MHz": 7.84, "highest_NQR_line_MHz": 1.29}, "Tc3": {"Vzz_1e21_V_per_m2": 1.79, "asymmetry": 0.26, "isotope": "99Tc", "quadrupole_coupling_size_MHz": 5.58, "highest_NQR_line_MHz": 0.925}, "O1": {"Vzz_1e21_V_per_m2": 3.09, "asymmetry": 0.3, "isotope": "17O", "quadrupole_coupling_size_MHz": 1.92, "highest_NQR_line_MHz": 0.565}, "O2": {"Vzz_1e21_V_per_m2": 4.01, "asymmetry": 0.31, "isotope": "17O", "quadrupole_coupling_size_MHz": 2.48, "highest_NQR_line_MHz": 0.731}, "O3": {"Vzz_1e21_V_per_m2": 3.53, "asymmetry": 0.09, "isotope": "17O", "quadrupole_coupling_size_MHz": 2.18, "highest_NQR_line_MHz": 0.654}, "O4": {"Vzz_1e21_V_per_m2": 4.37, "asymmetry": 0.13, "isotope": "17O", "quadrupole_coupling_size_MHz": 2.71, "highest_NQR_line_MHz": 0.81}, "O5": {"Vzz_1e21_V_per_m2": 3.19, "asymmetry": 0.45, "isotope": "17O", "quadrupole_coupling_size_MHz": 1.98, "highest_NQR_line_MHz": 0.572}, "O6": {"Vzz_1e21_V_per_m2": 4.21, "asymmetry": 0.28, "isotope": "17O", "quadrupole_coupling_size_MHz": 2.61, "highest_NQR_line_MHz": 0.771}, "O7": {"Vzz_1e21_V_per_m2": 3.19, "asymmetry": 0.41, "isotope": "17O", "quadrupole_coupling_size_MHz": 1.98, "highest_NQR_line_MHz": 0.575}, "O8": {"Vzz_1e21_V_per_m2": 3.33, "asymmetry": 0.23, "isotope": "17O", "quadrupole_coupling_size_MHz": 2.06, "highest_NQR_line_MHz": 0.611}, "O9": {"Vzz_1e21_V_per_m2": 3.43, "asymmetry": 0.2, "isotope": "17O", "quadrupole_coupling_size_MHz": 2.12, "highest_NQR_line_MHz": 0.632}, "O10": {"Vzz_1e21_V_per_m2": 4.16, "asymmetry": 0.09, "isotope": "17O", "quadrupole_coupling_size_MHz": 2.57, "highest_NQR_line_MHz": 0.771}, "O11": {"Vzz_1e21_V_per_m2": 4.28, "asymmetry": 0.24, "isotope": "17O", "quadrupole_coupling_size_MHz": 2.65, "highest_NQR_line_MHz": 0.786}, "O12": {"Vzz_1e21_V_per_m2": 3.49, "asymmetry": 0.27, "isotope": "17O", "quadrupole_coupling_size_MHz": 2.16, "highest_NQR_line_MHz": 0.639}}}, "structure": {"cell": {"a": 6.864, "b": 8.39, "c": 9.588, "alpha": 96.84, "beta": 106.61, "gamma": 101.42}, "sites": [["Li", "2i", 0.0358, 0.1903, 0.4915], ["Li", "2i", 0.2455, 0.8018, 0.0908], ["Li", "2i", 0.4646, 0.383, 0.7133], ["Tc", "2i", 0.0054, 0.4942, 0.7559], ["Tc", "2i", 0.2046, 0.0938, 0.8407], ["Tc", "2i", 0.4748, 0.2045, 0.3764], ["O", "2i", 0.0465, 0.3581, 0.3468], ["O", "2i", 0.0559, 0.0252, 0.6575], ["O", "2i", 0.0727, 0.1975, 0.9316], ["O", "2i", 0.1415, 0.3745, 0.6802], ["O", "2i", 0.1549, 0.5877, 0.931], ["O", "2i", 0.2274, 0.6276, 0.2426], ["O", "2i", 0.2529, 0.9291, 0.92], ["O", "2i", 0.2742, 0.8097, 0.5468], ["O", "2i", 0.3388, 0.0315, 0.2457], ["O", "2i", 0.3621, 0.2229, 0.5154], ["O", "2i", 0.4418, 0.2217, 0.8531], ["O", "2i", 0.4798, 0.3766, 0.2962]], "relaxed_in": "r²SCAN", "starting_structure": "a guess, made by putting other elements into another crystal's structure, and relaxing or resizing it with learned potentials"}, "ground_state": {"method": "r²SCAN", "program": "dft", "energy_above_hull_meV_per_atom": 0, "magnetic_order": "none"}, "notes_on_the_results": {"notes": ["Where the asymmetry is near 1, Vzz's sign and axis say little."]}, "run_times": {"this_property": ["r²SCAN single point with electric field gradients (36 atoms, 96 k-points): 29 s on 16 vCPUs (Intel Xeon)."]}}